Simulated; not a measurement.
{"formula": "Cu2SiS3", "space_group": "Cc", "property": "Seebeck coefficient against doping and temperature", "of": {"carriers": "electrons"}, "method": {"name": "Boltzmann equation at a constant relaxation time, on HSE06's bands with spin–orbit coupling, as our own script fitted them to its levels and r²SCAN's", "program": "The DFT code and BoltzTraP2 26.3.1", "known_error": "In our tests on 16 doped crystals with gaps under 1 eV in r²SCAN, it missed 66 measured coefficients by 20 μV/K in the median, and nine in ten by under 70."}, "notes": ["BoltzTraP2 interpolated the bands from 476 k-points that symmetry leaves distinct, and misses further points near the edges by about 1 meV.", "Each mass is that of one parabolic band with as many electrons and the same conductivity or Seebeck coefficient.", "While one sign of carrier conducts, the coefficient depends on how the relaxation time changes with energy, and not on its length. The second set of values has scattering in proportion to the density of states, which in doped crystals missed measurements by more, nearly always falling short, and sometimes had the wrong sign.", "The highest power factor is sought among the dopings of 10¹⁷ to 10²¹ per cm³ that give the coefficient the carriers' own sign, and leave the Fermi level within 0.5 eV of the gap.", "Doping only moves the Fermi level in the static crystal's bands, which is crude at 10²¹ per cm³. Phonon drag and polarons are left out, and whether the crystal can be so doped or so heated isn't calculated.", "The remaining notes are on the crystal's structure and ground state.", "A crystal with this formula and space group has been made, but this one began from another, predicted structure, and needn't have the same arrangement of atoms.", "r²SCAN puts Cu's and Ag's filled d levels too high, so such a compound's gap is typically 0.6 to 1.1 eV too narrow, and can close."], "caution": "Some of these results are doubtful; see the notes after them.", "values": {"net_doping_per_cm3": [1e+18, 1e+19, 1e+20, 1e+21], "seebeck_coefficient_microvolt_per_K": {"300 K": [-557, -361, -181, -53], "600 K": [-657, -459, -266, -93], "900 K": [-704, -505, -309, -122]}, "seebeck_coefficient_with_scattering_by_density_of_states_microvolt_per_K": {"300 K": [-484, -289, -116, -44], "600 K": [-594, -397, -210, -79], "900 K": [-661, -463, -271, -114]}, "seebeck_coefficient_by_axis_microvolt_per_K": {"best conducting": {"300 K": [-562, -366, -186, -58], "600 K": [-665, -467, -274, -100], "900 K": [-712, -514, -318, -130]}, "second": {"300 K": [-548, -351, -170, -32], "600 K": [-632, -434, -240, -57], "900 K": [-668, -469, -272, -74]}, "third": {"300 K": [-534, -337, -155, -26], "600 K": [-618, -420, -226, -44], "900 K": [-655, -457, -259, -61]}}, "conductivity_over_relaxation_time_1e18_per_ohm_m_s": {"300 K": [0.041, 0.41, 3.9, 33], "600 K": [0.036, 0.36, 3.6, 31], "900 K": [0.033, 0.33, 3.3, 29]}, "conductivity_over_relaxation_time_by_axis_1e18_per_ohm_m_s": {"best conducting": {"300 K": [0.091, 0.91, 8.9, 82], "600 K": [0.086, 0.86, 8.5, 79], "900 K": [0.082, 0.82, 8.1, 76]}, "second": {"300 K": [0.02, 0.2, 1.9, 12], "600 K": [0.016, 0.16, 1.5, 10], "900 K": [0.013, 0.12, 1.2, 8.5]}, "third": {"300 K": [0.011, 0.11, 0.94, 4.9], "600 K": [0.0075, 0.074, 0.69, 4.1], "900 K": [0.0056, 0.055, 0.53, 3.3]}}, "undoped_seebeck_coefficient_microvolt_per_K": {"900 K": -273}, "undoped_seebeck_coefficient_with_scattering_by_density_of_states_microvolt_per_K": {"900 K": -17}, "undoped_seebeck_coefficient_by_axis_microvolt_per_K": {"best conducting": {"900 K": -506}, "second": {"900 K": 636}, "third": {"900 K": -60}}, "undoped_conductivity_over_relaxation_time_1e18_per_ohm_m_s": {"900 K": 0.00017}, "undoped_conductivity_over_relaxation_time_by_axis_1e18_per_ohm_m_s": {"best conducting": {"900 K": 0.00037}, "second": {"900 K": 7.8e-05}, "third": {"900 K": 7.5e-05}}, "undoped_carriers_of_each_sign_per_cm3": {"900 K": 3200000000000000.0}, "fermi_level_above_the_conduction_band_bottom_eV": {"300 K": [-0.1, -0.04, 0.04, 0.19], "600 K": [-0.26, -0.14, -0.01, 0.18], "900 K": [-0.45, -0.27, -0.08, 0.16]}, "conductivity_mass_in_electron_masses": {"300 K": [0.69, 0.7, 0.72, 0.86], "600 K": [0.78, 0.78, 0.79, 0.91], "900 K": [0.85, 0.85, 0.86, 0.96]}, "seebeck_mass_in_electron_masses": {"300 K": [1.6, 1.7, 1.8, 1.8], "600 K": [1.8, 1.8, 1.8, 1.7], "900 K": [1.7, 1.7, 1.7, 1.5]}, "highest_power_factor_over_relaxation_time_1e10_W_per_m_K2_s": {"300 K": 15, "600 K": 34, "900 K": 48}, "doping_at_that_power_factor_per_cm3": {"300 K": 3e+20, "600 K": 4e+20, "900 K": 5e+20}, "seebeck_coefficient_at_that_power_factor_microvolt_per_K": {"300 K": -116, "600 K": -156, "900 K": -170}, "gap_of_these_bands_eV": 1.75}, "structure": {"cell": {"a": 10.975, "b": 6.319, "c": 7.01, "beta": 120.54}, "sites": [["Cu", "4a", 0, 0.0807, 0], ["Cu", "4a", 0.1671, 0.4139, 0.5263], ["Si", "4a", 0.3163, 0.0831, 0.9914], ["S", "4a", 0.1274, 0.0865, 0.3744], ["S", "4a", 0.2924, 0.4044, 0.9005], ["S", "4a", 0.4456, 0.0746, 0.3682]], "relaxed_in": "r²SCAN", "starting_structure": "a calculated one from the Alexandria database"}, "ground_state": {"method": "r²SCAN", "program": "dft", "energy_above_hull_meV_per_atom": 22, "magnetic_order": "none"}, "notes_on_the_results": {"notes": ["The bands are r²SCAN's, corrected by a fit to HSE06's own levels at 40 k-points. Near the edges the fit misses a point that is left out of it by about 3 meV, on average.", "The bands have a gap of 1.75 eV, against a gap of 0.98 eV in r²SCAN with spin–orbit coupling.", "Within 0.3 eV of their bottom, the conduction bands have minima at a point near k = (0.01, 0.56, 0) (2 valleys) and at Γ (one valley, 0.07 eV higher). Here k is in the reciprocal axes of the conventional cell. Valleys with a barrier of under 15 meV between them count as one.", "The undoped values hang on the gap, and the coefficient above all on the assumption that electrons and holes have the same relaxation time. At 900 K they hold only for a perfect crystal, since a real one's defects can outnumber so few carriers. At 900 K the coefficient can be tens of μV/K off, since the sums count no state over 18 kT from the Fermi level. At 300 and 600 K the gap is too wide for the sums to give them.", "The values without an axis are for grains of all orientations side by side. In so low a symmetry the axes are the conductivity's principal ones, which are found anew at each doping and temperature. It can conduct under 5% as well along the third as it does at best, so the coefficient there is of little use.", "The remaining notes are on the crystal's structure and ground state.", "Another structure of this formula, one from the Materials Project in space group Cc too but with its atoms arranged differently, lies 16 meV per atom below the crystal."]}, "run_times": {"this_property": ["r²SCAN+SOC single point with band energies, 9 runs (12 atoms, 100 k-points): from 12 s (bands at 10 k-points) to 72 s (bands at 96 k-points) on 16 vCPUs, summing to 6.2 min.", "Gaussian-process model of a hybrid's correction to the bands, 3 runs: 5 to 7 s each on 4 vCPUs (AMD EPYC), summing to 18 s.", "HSE06+SOC single point with band energies, 2 runs (12 atoms, 3×3×3 k-mesh, light settings): 89 s (bands at 12 k-points) and 97 s (bands at 18 k-points) on 16 vCPUs (AMD EPYC).", "BoltzTraP2, band interpolation and Boltzmann transport (12 atoms, 14 bands, 476 irreducible k-points): 12 s on 4 vCPUs (AMD EPYC).", "BoltzTraP2, band interpolation and search for valleys (12 atoms, 14 bands, 476 irreducible k-points): 7 s on 4 vCPUs (AMD EPYC).", "Together these used 2.5 vCPU-hours."]}}